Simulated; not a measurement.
{"formula": "Sr2CaPt4Sb3", "space_group": "P-4m2", "property": "plasma frequency and Fermi velocity", "method": {"name": "r²SCAN", "program": "The DFT code and BoltzTraP2 26.3.1", "known_error": "In our tests on 28 metals, its plasma frequencies missed the measured ones by 13% in the median and were mostly too high, most of all in the magnets Fe and FeSn, at 1.7 and 2.6 times the measured."}, "notes": ["BoltzTraP2 interpolated the bands from 228 irreducible k-points. The sums over the Fermi surface are at 300 K, without spin–orbit coupling. The plasma frequency is Drude's, unscreened. All electrons are taken to have one mean free path λ, which isn't calculated. Correlations that make electrons heavier are left out."], "structure": {"cell": {"a": 4.639, "c": 11.054}, "sites": [["Sr", "2g", 0, 0.5, 0.2702], ["Ca", "1a", 0, 0, 0], ["Pt", "1c", 0.5, 0.5, 0.5], ["Pt", "1d", 0, 0, 0.5], ["Pt", "2g", 0, 0.5, 0.8574], ["Sb", "1b", 0.5, 0.5, 0], ["Sb", "2g", 0, 0.5, 0.6227]], "relaxed_in": "r²SCAN", "starting_structure": "a calculated one from the Alexandria database"}, "values": {"plasma_frequency_eV": 3.61, "rms_fermi_velocity_1e5_m_per_s": 5.12, "resistivity_times_mean_free_path_1e-16_ohm_m2": 20.5, "lowest_plasma_frequency_eV": 3.39, "highest_plasma_frequency_eV": 3.71, "resistivity_times_mean_free_path_along_best_axis_1e-16_ohm_m2": 18.2, "resistivity_times_mean_free_path_along_worst_axis_1e-16_ohm_m2": 27.7}, "ground_state": {"method": "r²SCAN", "program": "dft", "energy_above_hull_meV_per_atom": 88, "magnetic_order": "none"}, "notes_on_the_results": {"notes": ["The plasma frequency is 3.71 eV in the ab plane and 3.39 along c, with a root mean square of 3.61. On their own k-mesh, these sums have 0.45 states per eV and atom at the Fermi level.", "The resistivity times λ is 18.2 × 10⁻¹⁶ Ω m² in the ab plane and 27.7 along c, with a harmonic mean of 20.5."]}, "run_times": {"this_property": ["r²SCAN single point with band energies (10 atoms, 196 k-points, bands at 40 k-points): 84 s on 4 vCPUs (Intel Xeon).", "r²SCAN single point with band energies, 4 runs (10 atoms, 196 k-points): from 15 s (bands at 93 k-points) to 55 s (bands at 320 k-points) on 16 vCPUs (Intel Xeon), summing to 2.3 min.", "BoltzTraP2, band interpolation and Boltzmann transport, 3 runs (10 atoms, 6 bands): from 4 s (40 irreducible k-points) to 7 s (228 irreducible k-points) on 4 vCPUs (AMD EPYC), summing to 15 s.", "Together these used 43 vCPU-minutes."]}}